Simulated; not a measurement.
{"formula": "BaSr2Zn2", "space_group": "C2/c", "property": "plasma frequency and Fermi velocity", "method": {"name": "r²SCAN", "program": "The DFT code and BoltzTraP2 26.3.1", "known_error": "In our tests on 28 metals, its plasma frequencies missed the measured ones by 13% in the median and were mostly too high, most of all in the magnets Fe and FeSn, at 1.7 and 2.6 times the measured."}, "notes": ["BoltzTraP2 interpolated the bands from 3334 irreducible k-points. The sums over the Fermi surface are at 300 K, without spin–orbit coupling. The plasma frequency is Drude's, unscreened. All electrons are taken to have one mean free path λ, which isn't calculated. Correlations that make electrons heavier are left out.", "These are the figures of the magnetic order that is given, and can change much with that order."], "values": {"plasma_frequency_eV": 1.64, "rms_fermi_velocity_1e5_m_per_s": 2.58, "resistivity_times_mean_free_path_1e-16_ohm_m2": 50.6, "lowest_plasma_frequency_eV": 1.49, "highest_plasma_frequency_eV": 1.84, "resistivity_times_mean_free_path_along_best_axis_1e-16_ohm_m2": 41.3, "resistivity_times_mean_free_path_along_worst_axis_1e-16_ohm_m2": 58.7, "spin_polarisation_of_current_percent": -19}, "structure": {"cell": {"a": 15.279, "b": 6.896, "c": 8.554, "beta": 119.93}, "sites": [["Ba", "4e", 0, 0.1002, 0.25], ["Sr", "8f", 0.2061, 0.4578, 0.8143], ["Zn", "8f", 0.0332, 0.3832, 0.9223]], "relaxed_in": "r²SCAN", "starting_structure": "a calculated one from the Alexandria database"}, "ground_state": {"method": "r²SCAN", "program": "dft", "energy_above_hull_meV_per_atom": null, "magnetic_order": "ferrimagnetic"}, "notes_on_the_results": {"notes": ["The plasma frequency is 1.84 eV along c, 1.59 normal to the bc plane and 1.49 along b, with a root mean square of 1.64.", "The resistivity times λ is 41.3 × 10⁻¹⁶ Ω m² along c, 55.6 normal to the bc plane and 58.7 along b, with a harmonic mean of 50.6.", "The mean plasma frequency is 1.05 eV for the majority spin and 1.27 eV for the minority spin, which add in squares. In these sums the two spins have 0.28 and 0.33 states per eV and atom, with root-mean-square velocities of 2.41 and 2.71 × 10⁵ m/s. With one relaxation time, the current's spin polarisation is 19%, in favour of the minority spin.", "The remaining notes are on the crystal's structure and ground state.", "The spin density's absolute value adds up to 1.21 μB per formula unit, and the moments within atomic spheres, without their signs, to 0.08. Before it's relaxed, this state lies 7.0 meV per atom below the one without spin. DFT often gives a metal weak moments that the real one lacks, so this one's may not be real.", "The energy above the hull has no value, since the competing phases weren't searched for spins that no one atom holds, which could lower them too. Another structure of this formula, one from Alexandria in space group P4/mbm, lies 18 meV per atom below the crystal's state without spin."]}, "run_times": {"this_property": ["r²SCAN single point with band energies, 2 runs (10 atoms, 240 k-points, spin-polarised): 5.4 min (bands at 69 k-points) and 5.8 min (bands at 157 k-points) on 4 vCPUs (Intel Xeon).", "r²SCAN single point with band energies, 9 runs (10 atoms, 240 k-points, spin-polarised): from 68 s (bands at 320 k-points) to 4.6 min (bands at 1,112 k-points) on 16 vCPUs (Intel Xeon), summing to 22 min.", "BoltzTraP2, band interpolation and Boltzmann transport, 4 runs (10 atoms): from 5 s (14 bands, 69 irreducible k-points) to 9 s (15 bands, 1,103 irreducible k-points) on 4 vCPUs (AMD EPYC), summing to 25 s.", "BoltzTraP2, band interpolation and Boltzmann transport (10 atoms, 15 bands, 3,334 irreducible k-points): 29 s on 32 vCPUs (AMD EPYC).", "Together these used 7.0 vCPU-hours."]}}